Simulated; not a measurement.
{"material": "amorphous SiO₂/largely crystalline HfO₂ with an oxide layer of 75% Pm and 25% Eu", "family": "dipole layers between amorphous silica and largely crystalline hafnia", "design": {"dopant": "Eu", "codopant": "Pm", "share": 75}, "added_cations_1e14_per_cm2": {"Eu": 1.81, "Pm": 5.44}, "method": "Learned potentials made this structure. NEP89 quenched the two films, and PET-MAD relaxed them, and then, with every mass set to 25 u, melted the middle of the stack at 5000 K, held it at 3200 K for 4.5 ps, cooled it to 1400 K in 9 ps and then to 100 K, and relaxed it. r²SCAN in VASP at 420 eV (PAW, Γ point, dipole correction) then relaxed it for up to 12 steps, towards 0.12 eV/Å. Atoms tagged 0 stayed where the potentials put them, and those tagged 2 moved as one body. A threshold shift is the vacuum step of a blank, which is the same stack with a layer of HfO₂, less this stack's. The learned potential is poor for open 4f shells, so it melted Y in place of Eu, and only the DFT relaxation tells the two apart. There Eu is trivalent, with its 4f electrons held in the core, so their levels are left out of the gap. The learned potential is poor for open 4f shells, so it melted La in place of Pm, and only the DFT relaxation tells the two apart. There Pm is trivalent, with its 4f electrons held in the core, so their levels are left out of the gap. Our DFT code has no PAW file of Eu, Gd or Yb with 4f in the core, so VASP calculated these cells. The undoped ones are our DFT code's.", "check_against_measurements": "This method missed its check: for six elements, differences between mean shifts were 0.32 V off, where 0.25 was allowed and predicting no change gives 0.44. That supports a large change's direction, and not its size. The other quantities are unchecked. No measured shift was compared for Eu. No measured shift was compared for Pm.", "limits": "There is no silicon channel, gate metal or fixed charge, and the layer was put at the interface by hand. The potentials have no explicit long-range electrostatics. PET-MAD's energies favour large dipoles more than r²SCAN's do, so it probably exaggerates differences between layers. The slab's free faces can set its gap. The melt's height is fixed by an assumed volume for each oxide, which the added thickness mostly repeats.", "note": "This is one small glass. Its step scatters from glass to glass by 0.6 to 1.2 V, depending on the layer, so only the mean of many is a prediction. A state's shares are of its weight inside VASP's PAW spheres, and another division would give other shares.", "caution": "Some of these results are doubtful; see the notes after them.", "zero_of_the_shifts": "The blank only adds HfO₂ to HfO₂, which should shift nothing, yet its vacuum step lies 0.26 ± 0.05 V from that of the stack with no layer, for an unknown cause. So the zero of these shifts is unsure by about that much, and those from the blank were mostly more negative than the measured ones.", "threshold_shift_of_all_cells_V": {"mean": -0.5, "standard_error": 0.063, "cells": 128, "mean_from_the_stack_with_no_layer": -0.236}, "r2SCAN": {"vacuum_step_hafnia_less_silica_eV": -2.323, "slab_gap_eV": 3.262, "highest_filled_state_shares": {"O": 0.9, "Si": 0.01, "Hf": 0.0, "Eu": 0.09, "Pm": 0.0}, "lowest_empty_state_shares": {"O": 0.13, "Si": 0.0, "Hf": 0.87, "Eu": 0.0, "Pm": 0.0}, "threshold_shift_V": 0.909, "largest_force_left_eV_per_angstrom": 0.384, "dopants": {"Eu": {"effective_coordination_number": 4.64, "oxygen_bond_angstrom": 2.275, "share_of_its_oxygens_on_Si": 1.0, "share_of_its_oxygens_on_Hf": 0.2}, "Pm": {"effective_coordination_number": 5.21, "oxygen_bond_angstrom": 2.382, "share_of_its_oxygens_on_Si": 0.73, "share_of_its_oxygens_on_Hf": 0.42}}, "Si_O_Si_bridges": 36, "oxygens_on_one_Si": 24, "O_O_bonds": 0}, "structure_from_the_learned_potentials": {"cell_angstrom": [10.5, 10.5, 29.0], "elements": "O O O O O Si Si O Si Si Si O Si Si O O O Si O Si Si O O Si Si Si O O O O O Si O O O O O O O O Si O O O Si O O O O O O O O Si O O O Si Si O Si Si Si O Si O Si O O O O O Hf O O O Hf O Hf O O O O O O O Hf O O O Hf Hf O O O O Hf O O O O O O Hf Hf O Hf O Hf O O Hf O O Hf Hf O O Hf O Hf O Hf O Hf O Hf O O Hf O Hf O O Hf O O O O O O O Hf Hf Eu O O Pm Eu O Pm O Pm O O O Pm O O O O O Pm Pm", "tags": "10101100000011110010110100110001001100111010000101011100101101001011011021122222121211221221222121211111111222211122211221121112221212122121121111111111111111111111", "positions_angstrom": [[0.97, 9.034, 11.417], [6.463, 9.793, 5.118], [1.017, 9.87, 13.994], [7.145, 3.904, 5.499], [10.113, 1.511, 16.925], [9.324, 0.88, 8.855], [5.062, 9.721, 5.956], [4.737, 3.018, 6.042], [2.286, 0.317, 6.036], [1.471, 7.931, 7.305], [6.609, 5.971, 8.391], [3.157, 4.156, 7.772], [4.477, 3.542, 14.274], [9.509, 8.299, 16.706], [1.22, 8.144, 8.912], [3.786, 7.674, 12.443], [5.326, 6.929, 8.017], [5.747, 4.28, 6.234], [0.077, 9.35, 17.334], [3.699, 2.698, 7.232], [0.91, 9.434, 9.825], [7.073, 3.616, 10.984], [3.79, 0.089, 5.4], [7.782, 5.064, 10.878], [8.681, 3.822, 6.067], [6.807, 9.943, 8.385], [9.914, 10.053, 9.564], [7.692, 9.168, 12.781], [4.597, 8.189, 5.846], [6.177, 4.528, 7.785], [0.676, 4.201, 8.411], [2.616, 1.23, 10.57], [8.748, 3.639, 7.687], [8.982, 10.395, 5.179], [8.452, 5.46, 15.326], [6.841, 6.028, 9.97], [1.889, 9.407, 6.747], [8.011, 6.479, 7.671], [9.709, 2.254, 9.617], [7.646, 0.861, 8.779], [2.171, 4.141, 9.139], [4.516, 2.015, 8.451], [4.176, 0.905, 10.94], [9.978, 0.842, 7.395], [9.97, 1.032, 5.779], [5.452, 10.163, 7.495], [8.366, 7.775, 5.356], [10.41, 7.104, 16.057], [2.732, 6.909, 7.052], [2.03, 0.079, 9.556], [0.962, 0.732, 5.172], [7.876, 5.628, 12.383], [2.322, 2.702, 9.961], [4.2, 7.96, 14.009], [9.45, 2.54, 5.42], [2.49, 1.681, 6.909], [9.75, 0.337, 12.215], [7.912, 9.303, 5.697], [8.224, 0.198, 12.72], [6.366, 9.381, 9.802], [9.066, 6.73, 6.411], [0.769, 10.312, 12.49], [4.341, 6.862, 6.707], [4.889, 5.607, 5.802], [10.128, 5.69, 15.226], [9.337, 5.275, 5.729], [9.731, 3.763, 8.971], [7.086, 0.979, 11.844], [0.046, 7.358, 6.741], [2.324, 5.252, 10.288], [9.212, 4.82, 10.099], [7.828, 9.237, 7.331], [9.504, 9.393, 22.342], [2.366, 4.212, 17.939], [1.64, 9.756, 19.424], [0.117, 0.643, 22.062], [6.836, 7.642, 23.433], [5.685, 2.393, 23.872], [4.245, 2.391, 22.352], [2.876, 9.384, 23.815], [1.469, 1.696, 18.786], [0.432, 5.893, 23.878], [3.059, 7.288, 14.972], [5.685, 5.896, 23.872], [0.022, 6.011, 13.699], [9.291, 1.926, 20.041], [6.837, 4.143, 23.438], [2.875, 5.888, 23.826], [3.916, 2.572, 20.183], [0.118, 4.141, 22.066], [9.502, 2.393, 22.345], [5.38, 3.995, 19.611], [2.839, 0.641, 21.867], [5.365, 4.141, 22.056], [2.876, 2.383, 23.831], [3.536, 0.407, 17.379], [9.503, 5.893, 22.341], [8.89, 3.972, 17.648], [0.433, 2.39, 23.882], [6.981, 5.094, 18.956], [6.896, 2.724, 20.031], [5.491, 0.859, 18.84], [8.578, 9.038, 15.594], [8.236, 0.719, 16.16], [2.609, 8.039, 19.654], [0.232, 3.993, 19.391], [7.285, 0.709, 19.842], [5.366, 7.639, 22.047], [4.248, 5.889, 22.352], [2.842, 7.629, 21.866], [8.124, 2.397, 23.81], [8.421, 7.803, 19.779], [5.747, 7.497, 14.154], [1.494, 6.409, 19.782], [1.585, 7.638, 23.451], [1.583, 4.138, 23.458], [8.093, 4.143, 21.853], [3.408, 7.812, 17.84], [7.013, 4.662, 16.811], [8.092, 0.647, 21.853], [6.833, 0.644, 23.436], [9.16, 5.942, 20.272], [3.27, 0.707, 19.401], [8.124, 9.394, 23.803], [2.091, 4.595, 19.869], [5.238, 3.617, 17.657], [5.194, 1.609, 16.845], [2.84, 4.131, 21.874], [0.434, 9.391, 23.879], [4.25, 9.389, 22.344], [6.829, 9.014, 19.705], [1.585, 0.639, 23.454], [4.066, 9.41, 20.194], [0.121, 7.644, 22.057], [8.64, 4.024, 19.655], [5.685, 9.393, 23.865], [8.125, 5.897, 23.805], [9.52, 9.398, 20.192], [8.095, 7.641, 21.85], [7.14, 2.46, 16.233], [4.116, 5.544, 20.127], [5.363, 0.643, 22.05], [0.423, 3.301, 17.506], [10.415, 0.383, 18.824], [5.895, 2.024, 10.053], [5.188, 2.917, 12.976], [5.754, 4.389, 15.018], [5.711, 8.637, 17.681], [7.816, 7.295, 13.904], [1.767, 0.998, 11.961], [2.239, 9.502, 15.843], [5.857, 6.35, 16.913], [5.38, 9.535, 11.83], [8.25, 1.044, 14.137], [8.482, 7.658, 17.796], [4.06, 2.417, 15.382], [7.33, 3.271, 13.414], [0.484, 4.493, 15.884], [4.104, 9.55, 14.303], [8.306, 0.288, 18.203], [3.3, 4.626, 14.031], [6.299, 0.009, 16.319], [2.099, 6.012, 12.452], [3.665, 5.569, 16.47]]}, "structure_after_r2SCAN": {"cell_angstrom": [10.5, 10.5, 29.0], "elements": "O O O O O Si Si O Si Si Si O Si Si O O O Si O Si Si O O Si Si Si O O O O O Si O O O O O O O O Si O O O Si O O O O O O O O Si O O O Si Si O Si Si Si O Si O Si O O O O O Hf O O O Hf O Hf O O O O O O O Hf O O O Hf Hf O O O O Hf O O O O O O Hf Hf O Hf O Hf O O Hf O O Hf Hf O O Hf O Hf O Hf O Hf O Hf O O Hf O Hf O O Hf O O O O O O O Hf Hf Eu O O Pm Eu O Pm O Pm O O O Pm O O O O O Pm Pm", "tags": "10101100000011110010110100110001001100111010000101011100101101001011011021122222121211221221222121211111111222211122211221121112221212122121121111111111111111111111", "positions_angstrom": [[0.973, 9.02, 11.375], [6.463, 9.793, 5.118], [0.836, 9.922, 13.93], [7.145, 3.904, 5.499], [10.122, 1.155, 16.616], [9.291, 0.868, 8.846], [5.062, 9.721, 5.956], [4.737, 3.018, 6.042], [2.286, 0.317, 6.036], [1.471, 7.931, 7.305], [6.609, 5.971, 8.391], [3.157, 4.156, 7.772], [4.553, 3.354, 13.897], [9.511, 8.009, 16.29], [1.223, 8.114, 8.907], [4.084, 7.424, 12.296], [5.326, 6.929, 8.017], [5.747, 4.28, 6.234], [0.136, 8.95, 16.959], [3.699, 2.698, 7.232], [0.855, 9.407, 9.781], [7.379, 3.507, 10.944], [3.79, 0.089, 5.4], [7.88, 5.038, 10.822], [8.681, 3.822, 6.067], [6.807, 9.943, 8.385], [9.86, 10.002, 9.51], [7.298, 9.065, 12.746], [4.597, 8.189, 5.846], [6.177, 4.528, 7.785], [0.676, 4.201, 8.411], [2.439, 1.215, 10.558], [8.748, 3.639, 7.687], [8.982, 10.395, 5.179], [8.456, 4.922, 14.896], [6.825, 5.929, 9.97], [1.889, 9.407, 6.747], [8.011, 6.479, 7.671], [9.728, 2.239, 9.613], [7.629, 0.846, 8.797], [2.169, 4.136, 9.111], [4.516, 2.015, 8.451], [3.958, 0.82, 11.005], [9.978, 0.842, 7.395], [9.97, 1.032, 5.779], [5.452, 10.163, 7.495], [8.366, 7.775, 5.356], [10.184, 6.821, 15.407], [2.732, 6.909, 7.052], [1.925, 0.093, 9.489], [0.962, 0.732, 5.172], [7.861, 5.585, 12.332], [2.305, 2.708, 9.954], [4.147, 7.82, 13.875], [9.45, 2.54, 5.42], [2.49, 1.681, 6.909], [9.496, 0.014, 12.072], [7.912, 9.303, 5.697], [7.973, 0.045, 12.577], [6.341, 9.279, 9.747], [9.066, 6.73, 6.411], [0.575, 10.273, 12.406], [4.341, 6.862, 6.707], [4.889, 5.607, 5.802], [10.108, 5.289, 14.752], [9.337, 5.275, 5.729], [9.74, 3.745, 8.958], [6.854, 0.843, 11.722], [0.046, 7.358, 6.741], [2.416, 5.235, 10.249], [9.294, 4.893, 10.032], [7.828, 9.237, 7.331], [9.482, 8.974, 21.886], [2.418, 3.898, 17.463], [1.641, 9.381, 19.003], [0.095, 0.224, 21.606], [6.814, 7.223, 22.977], [5.662, 1.974, 23.416], [4.223, 1.972, 21.896], [2.854, 8.965, 23.359], [1.492, 1.339, 18.433], [0.41, 5.474, 23.422], [2.871, 7.091, 14.636], [5.663, 5.477, 23.416], [0.164, 5.47, 13.265], [9.385, 1.586, 19.697], [6.814, 3.724, 22.982], [2.853, 5.468, 23.37], [3.932, 2.165, 19.76], [0.096, 3.722, 21.61], [9.479, 1.974, 21.889], [5.411, 3.579, 19.211], [2.817, 0.222, 21.411], [5.343, 3.722, 21.6], [2.854, 1.964, 23.375], [3.457, 0.144, 16.936], [9.481, 5.474, 21.885], [8.929, 3.593, 17.271], [0.41, 1.971, 23.426], [7.023, 4.641, 18.622], [6.905, 2.264, 19.577], [5.419, 0.398, 18.44], [8.559, 8.886, 15.296], [8.209, 0.458, 15.874], [2.618, 7.672, 19.212], [0.287, 3.641, 18.958], [7.173, 0.254, 19.43], [5.344, 7.22, 21.591], [4.225, 5.47, 21.896], [2.82, 7.21, 21.41], [8.101, 1.978, 23.354], [8.398, 7.382, 19.328], [5.546, 7.374, 14.591], [1.554, 6.029, 19.308], [1.562, 7.219, 22.995], [1.561, 3.719, 23.002], [8.07, 3.724, 21.397], [3.475, 7.475, 17.41], [7.044, 4.265, 16.518], [8.07, 0.228, 21.397], [6.811, 0.224, 22.98], [9.173, 5.542, 19.834], [3.263, 0.327, 18.98], [8.101, 8.974, 23.347], [2.145, 4.212, 19.389], [5.178, 3.266, 17.272], [5.157, 1.263, 16.422], [2.818, 3.712, 21.418], [0.411, 8.972, 23.423], [4.227, 8.97, 21.888], [6.806, 8.572, 19.215], [1.563, 0.22, 22.998], [4.052, 9.004, 19.78], [0.098, 7.224, 21.601], [8.702, 3.604, 19.259], [5.663, 8.974, 23.409], [8.102, 5.478, 23.349], [9.5, 8.963, 19.756], [8.072, 7.222, 21.394], [7.096, 2.15, 16.047], [4.142, 5.134, 19.719], [5.341, 0.224, 21.594], [0.467, 2.956, 17.103], [10.418, 0.049, 18.488], [5.673, 2.191, 10.246], [5.229, 3.068, 12.461], [5.815, 4.137, 14.709], [5.702, 8.267, 17.211], [7.597, 7.181, 13.879], [1.436, 1.064, 11.862], [2.157, 9.269, 15.548], [5.913, 5.96, 16.722], [5.181, 9.475, 11.592], [8.139, 1.003, 13.913], [8.496, 7.291, 17.342], [4.266, 2.033, 14.797], [7.423, 3.232, 13.21], [0.478, 4.21, 15.562], [3.941, 9.41, 14.034], [8.315, -0.047, 17.875], [3.342, 4.428, 13.893], [6.289, -0.311, 15.973], [2.239, 5.81, 12.386], [3.76, 5.388, 16.136]]}, "notes_on_the_results": {"known_limit": "Where our DFT code holds a lanthanide's 4f shell in the core, it uses pslibrary's PAW files with an added f projector. That projector was set by agreement with VASP, so a repeat in VASP isn't wholly independent. "}, "run_times": ["melt and quench of 2 cells with the learned potential PET-MAD, 64 runs (164 atoms): 1,916 to 7,999 s each on 4 vCPUs (AMD EPYC, Intel Xeon).", "r²SCAN relaxation in VASP, 128 runs (164 atoms): 861 to 7,116 s each on 16 vCPUs (AMD EPYC, Intel Xeon).", "HSE06 single point in VASP, 4 runs (164 atoms): 1,146 to 2,007 s each on 16 vCPUs (AMD EPYC)."]}